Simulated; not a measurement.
{"formula": "Sc2TiO5", "space_group": "Pnma", "property": "effective masses", "method": {"name": "r²SCAN without spin–orbit coupling or phonons, as the bare bands' conductivity masses, averaged over each edge's carriers at 300 K", "program": "The DFT code and BoltzTraP2 26.3.1", "known_error": "We have no test on bands as narrow as its holes', whose masses depend strongly on the functional, and whose real carriers often hop as small polarons, while in our tests the electrons' masses of 12 semiconductors were 8% off HSE06's."}, "notes": ["A carrier's mass is the harmonic mean over directions.", "The distance to the next band is the least at one k-point, among the states within 0.1 eV of the edge.", "Values are capped at 50 mₑ. A heavier mass is only rough, and the interpolation's noise can make it far too light.", "Coordinates of k are in the reciprocal axes of the conventional cell.", "The remaining notes are on the crystal's structure and ground state.", "In a wide-gap oxide of Ti, V, Nb, Ta, Mo or W, the gap in r²SCAN is typically 0 to 15% below the measured edge of absorption, by our tests."], "caution": "The crystal's structure or ground state is in some doubt; see the notes after the results.", "values": {"electron_mass_mₑ": 2.6, "electron_masses_by_direction_mₑ": {"along b": 0.91, "along a": 16, "along c": "over 50"}, "electron_density_of_states_mass_mₑ": 6.3, "effective_density_of_conduction_states_at_300_K_per_cm3": 3.9e+20, "conduction_bottom_at": "zone-boundary point k = (0.5, 0, 0)", "distance_to_the_next_conduction_band_eV": 0.0, "hole_mass_mₑ": 4.0, "hole_masses_by_direction_mₑ": {"along c": 2.3, "along b": 4.8, "along a": 8.7}, "hole_density_of_states_mass_mₑ": 6.0, "effective_density_of_valence_states_at_300_K_per_cm3": 3.7e+20, "valence_top_at": "Γ", "distance_to_the_next_valence_band_eV": 0.0}, "structure": {"cell": {"a": 7.02, "b": 3.515, "c": 14.432}, "sites": [["Sc", "4c", 0.0715, 0.25, 0.0968], ["Sc", "4c", 0.1484, 0.25, 0.7264], ["Ti", "4c", 0.1278, 0.25, 0.4285], ["O", "4c", 0.2879, 0.25, 0.3284], ["O", "4c", 0.353, 0.25, 0.5063], ["O", "4c", 0.3706, 0.25, 0.1486], ["O", "4c", 0.4232, 0.25, 0.6855], ["O", "4c", 0.4394, 0.25, 0.9461]], "relaxed_in": "r²SCAN", "starting_structure": "a calculated one from the Alexandria database"}, "ground_state": {"method": "r²SCAN", "program": "dft", "energy_above_hull_meV_per_atom": 32, "magnetic_order": "none"}, "notes_on_the_results": {"notes": ["Electrons, whose edge lies at the zone-boundary point k = (0.5, 0, 0): 0.91 mₑ along b, 15.8 along a and 190 along c, with a harmonic mean of 2.56. Their density-of-states mass, with all bands and valleys, is 6.25 mₑ. Two bands meet at the edge.", "The remaining notes are on the crystal's structure and ground state.", "The crystal lies 32 meV per atom above another structure of this formula, one from the Materials Project in space group Cmc2_1."]}, "run_times": {"this_property": ["r²SCAN single point with band energies, 6 runs (32 atoms, 30 k-points): from 12 s (bands at 40 k-points) to 69 s (bands at 320 k-points) on 16 vCPUs (AMD EPYC), summing to 4.0 min.", "r²SCAN single point with band energies (32 atoms, 30 k-points, bands at 1 k-point): 15 s on 4 vCPUs (AMD EPYC).", "BoltzTraP2, band interpolation and Boltzmann transport (32 atoms, 14 bands, 435 irreducible k-points): 12 s on 4 vCPUs (Intel Xeon).", "Together these used 67 vCPU-minutes."]}}